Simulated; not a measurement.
{"formula": "Sr2Au6AlSi", "space_group": "R-3m", "property": "optical response and colour of a metal", "method": {"name": "r²SCAN", "program": "dft", "known_error": "In our tests on 21 metals, its reflectance near 633 nm missed the measured one by 4 percentage points in the median, but by 19 to 28 in copper, TiN and AuAl₂, and in an earlier test by 38 in VN."}, "notes": ["The spectrum is that of independent particles, without local fields or spin–orbit coupling. The free electrons' damping isn't calculated, but taken as 0.1 eV. The transitions between bands are smeared by 0.1 eV, and their lifetimes, which would smooth peaks and dips, are left out.", "A reflectance is a flat surface's at normal incidence, and the colour is that of its mirror reflection in daylight. They and ε are means over polarisations. The film is free-standing and has that mean ε, and the sunlight is AM1.5G. The sphere is far smaller than the wavelength, and a value for a range is a mean over photon energy.", "r²SCAN puts the filled d bands of Au too high, so any transitions from them begin too low, in a true metal by some tenths of an eV.", "The lowest plasmon is taken as the first energy at which ε₁ rises through zero with an ε₂ under 2, or under 5 if that zero is sharp. The strongest peak of energy loss can lie far higher. Over 8 eV ε₁ often grazes zero, so the plasmon can be many eV wide, and another zero could have counted. Its energy hasn't been tested against measurement."], "structure": {"cell": {"a": 6.751, "c": 17.265}, "sites": [["Sr", "6c", 0, 0, 0.2852], ["Au", "18h", 0.1427, 0.8573, 0.1099], ["Al", "3a", 0, 0, 0], ["Si", "3b", 0, 0, 0.5]], "relaxed_in": "r²SCAN", "starting_structure": "a calculated one from the Alexandria database"}, "values": {"unscreened_plasma_energy_of_free_electrons_eV": 4.58, "least_unscreened_plasma_energy_over_polarisations_eV": 3.5, "polarisation_of_plasmon_and_onset": "across c", "lowest_plasmon_eV": 9.93, "interband_onset_eV": null, "reflectance_percent": {"450 nm": 49, "550 nm": 60, "633 nm": 65, "650 nm": 65}, "permittivity_at_633_nm": {"ε1": -9.5, "ε2": 14}, "interband_ε2": {"0.5 eV": 59, "0.75 eV": 43, "1 eV": 32, "1.25 eV": 27, "1.5 eV": 22, "2 eV": 13, "3 eV": 8.1, "5 eV": 4.2}, "plasmonic_quality_−ε1/ε2_at_633_nm": 0.68, "colour_CIELAB": {"L*": 82, "a*": 0, "b*": 10, "C*": 10}, "sunlight_absorbed_by_an_opaque_piece_percent": 35, "daylight_through_a_10_nm_film_percent": 35, "width_of_hyperbolic_range_eV": 0.0, "absorption_of_a_small_sphere_in_water_um2_per_um3": {"400 to 700 nm": 26, "700 to 1350 nm": 5.2}, "mean_interband_ε2_from_800_to_2500_nm": 35}, "ground_state": {"method": "r²SCAN", "program": "dft", "energy_above_hull_meV_per_atom": 72, "magnetic_order": "none"}, "notes_on_the_results": {"notes": ["The free electrons' plasma energy is 4.58 eV (5.0 across c and 3.5 along c). The plasmon is given for light polarised across c, where the crystal conducts best. That polarisation's ε₁ first rises through zero at 6.96 eV, but with an ε₂ of 3.0 that is too damped to count as a plasmon. With such a loss a zero counts only if its width is under a fifth of its energy, and this one's width is more than that energy. The lowest zero that is sharp, or has little loss, is the plasmon at 9.93 eV.", "For light polarised across c, the ε₂ of the transitions between bands is already over 1 at 0.3 eV, the lowest energy that is looked at, so no onset is given. A clear window, in which it stays under 1 just above the plasmon, is looked for only where the plasmon lies under 5 eV.", "At 633 nm, depending on the polarisation, it reflects 65% across c and 63% along c, a contrast of 3 points by the unrounded values.", "The absorption of a small sphere of it in water has no strong, clear peak between 0.5 and 5 eV, but rises to 87 μm² per μm³ by 5 eV. The sphere's plasmon needs ε₁ near −3.5 and a small ε₂.", "From 4.60 eV to 6.96 eV, ε₁ is negative for one polarisation and positive for another, and that is the widest of several such stretches. But to count as hyperbolic it has to be larger in size than ε₂ in both, and no such range is 0.05 eV wide. Within that stretch it comes nearest at 6.20 eV, where ε is −0.46 + 3.3i across c and 0.53 + 3.8i along c."]}, "run_times": {"this_property": ["r²SCAN single point with independent-particle optics (10 atoms, 320 k-points, 147 bands, k·p interpolation between the k-points): 1.7 min on 4 vCPUs (AMD EPYC)."]}}